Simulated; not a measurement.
{"formula": "RbK3F4", "space_group": "Cmmm", "property": "electric field gradients and quadrupole couplings", "method": {"name": "r²SCAN", "program": "dft", "known_error": "In our tests on 74 crystals, 83 quadrupole couplings of various elements lay typically 10% from the measured ones, and within 25% four times in five, though small ones can be far off."}, "notes": ["The gradients are for atoms at rest. Vzz is the tensor's principal value of largest size. A coupling is the size of eQVzz/h, for the isotope's tabulated quadrupole moment Q (Stone, IAEA, INDC(NDS)-0833, 2021). A site's number counts its element's sites in the structure's order.", "The remaining notes are on the crystal's structure and ground state.", "The gap of a halide in r²SCAN is typically 25 to 35% too narrow, by our tests."], "caution": "Some of these results are doubtful; see the notes after them.", "values": {"sites": {"Rb": {"Vzz_1e21_V_per_m2": 1.2, "asymmetry": 0.93, "isotope": "87Rb", "quadrupole_coupling_size_MHz": 3.88, "highest_NQR_line_MHz": 2.2}, "K1": {"Vzz_1e21_V_per_m2": -0.48, "asymmetry": 0.87, "Vzz_axis": "along c", "isotope": "39K", "quadrupole_coupling_size_MHz": 0.701, "highest_NQR_line_MHz": 0.392}, "K2": {"Vzz_1e21_V_per_m2": -0.62, "asymmetry": 0.94, "Vzz_axis": "at 44° to its shortest bond (to F)", "isotope": "39K", "quadrupole_coupling_size_MHz": 0.91, "highest_NQR_line_MHz": 0.518}, "F1": {"Vzz_1e21_V_per_m2": 0.67, "asymmetry": 0.08}, "F2": {"Vzz_1e21_V_per_m2": -0.67, "asymmetry": 0.04}}}, "structure": {"cell": {"a": 7.645, "b": 10.805, "c": 3.817}, "sites": [["Rb", "2a", 0, 0, 0], ["K", "2b", 0.5, 0, 0], ["K", "4f", 0.25, 0.25, 0.5], ["F", "4h", 0.2601, 0, 0.5], ["F", "4i", 0, 0.2548, 0]], "relaxed_in": "r²SCAN", "starting_structure": "a calculated one from the Alexandria database"}, "ground_state": {"method": "r²SCAN", "program": "dft", "energy_above_hull_meV_per_atom": 7, "magnetic_order": "none"}, "notes_on_the_results": {"notes": ["Where the asymmetry is near 1, Vzz's sign and axis say little."]}, "run_times": {"this_property": ["r²SCAN single point with electric field gradients (8 atoms, 240 k-points): 11 s on 4 vCPUs (Intel Xeon)."]}}